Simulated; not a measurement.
{"formula": "Ni2PdCu6", "space_group": "P-6m2", "property": "electric field gradients and quadrupole couplings", "method": {"name": "r²SCAN", "program": "dft", "known_error": "In our tests on 74 crystals, none a known magnet or with a U, 83 quadrupole couplings lay typically 10% from the measured ones, but small ones can be far off, and in four salts with nearly degenerate d orbitals Fe's Mössbauer splittings were mostly 1.6 to 3 times too large."}, "notes": ["The gradients are those of the magnetic state, whose order, uneven filling of the orbitals or slight distortion can give a site a gradient or an asymmetry that the structure's symmetry forbids. An NQR line leaves out the hyperfine field of that order, which would split it."], "caution": "Some of these results are doubtful; see the notes after them.", "values": {"sites": null}, "structure": {"cell": {"a": 2.545, "c": 19.01}, "sites": [["Ni", "2g", 0, 0, 0.3316], ["Pd", "1c", "1/3", "2/3", 0], ["Cu", "2g", 0, 0, 0.1176], ["Cu", "2h", "1/3", "2/3", 0.2254], ["Cu", "2h", "1/3", "2/3", 0.4372]], "relaxed_in": "r²SCAN", "starting_structure": "a calculated one from the Alexandria database"}, "ground_state": {"method": "r²SCAN", "program": "dft", "energy_above_hull_meV_per_atom": 120, "magnetic_order": "ferromagnetic", "kind_of_order_is_decided_in_this_method": false}, "notes_on_the_results": {"notes": ["The gradients are for atoms at rest. Vzz is the tensor's principal value of largest size, in 10²¹ V/m², and η its asymmetry. C_Q is the size of eQVzz/h, for ⁶³Cu, which has spin 3/2 and Q = −220 mb (Stone, IAEA, INDC(NDS)-0833, 2021). A site's number counts its element's sites in the structure's order. None is given as a value, since a gradient at Cu didn't settle.", "At Cu1, Vzz = −0.92 along c and η = 0, so ⁶³Cu has C_Q = 4.91 MHz and its NQR line at 2.45 MHz. A coarser mesh of k-points changes it by 12%.", "At Cu2, Vzz = −0.75 along c and η = 0, so ⁶³Cu has C_Q = 3.99 MHz and its NQR line at 2.00 MHz.", "The gradient at Cu3 didn't settle, since its Vzz of about −0.15 changes by 0.06 on a coarser mesh of k-points.", "By Löwdin's projections, Cu1's d orbitals hold 9.80 electrons, and dxy + dx²−y² − (dxz + dyz)/2 − dz² is 0.00, with z along the axis of Vzz; Cu2's d orbitals hold 9.79 electrons, and dxy + dx²−y² − (dxz + dyz)/2 − dz² is +0.01, with z along the axis of Vzz. These counts move charge from anions to cations, so they compare only between sites with like neighbours, and to about 0.03 electron. A positive imbalance makes Vzz more positive, but uneven p orbitals, which aren't counted, often outweigh it.", "Vzz at other sites: Ni −3.83, Pd −0.19. Vzz at Pd is unsure, since it changes much with the k-points.", "At another element's site that isn't called unsure, a coarser mesh of k-points may change the gradient by up to a quarter, or by 0.04 × 10²¹ V/m² where it is small.", "The remaining notes are on the crystal's structure and ground state.", "The magnetic order is undecided, since the lowest states are too close to rank with confidence. DFT often gives a metal weak moments that the real one lacks, so this one's may not be real."]}, "run_times": {"this_property": ["r²SCAN single point with electric field gradients, 2 runs (9 atoms, spin-polarised): 47 s (2,500 k-points) and 3.9 min (5,120 k-points) on 16 vCPUs.", "r²SCAN single point (9 atoms, 1,083 k-points, spin-polarised): 5.4 min on 4 vCPUs (Intel Xeon).", "Together these used 97 vCPU-minutes."]}}